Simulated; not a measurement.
{"formula": "Sb(N3)3", "space_group": "P-1", "property": "Mössbauer parameters", "of": {"nucleus": "121Sb"}, "method": {"name": "r²SCAN+rVV10", "program": "dft", "known_error": "In our tests its isomer shifts missed 16 measured ones by 0.5 mm/s on average, and its quadrupole couplings missed 83 measured ones of various elements, three of them Sb's, by 10% in the median."}, "notes": ["The parameters are for atoms at rest. Velocities are for the γ ray of 37.13 keV. The coupling is eQVzz, for the ground level's tabulated quadrupole moment Q of −543 mb (Stone, IAEA, INDC(NDS)-0833, 2021).", "The isomer shift is against InSb, from the density at the nucleus by a straight line that is fitted to the measured shifts of 16 sites. In our tests that line put InSb itself at +0.47 mm/s, and not at zero. How well it ranks similar crystals hasn't been tested.", "Spin–orbit coupling is left out, which can move the gradients at and beside Sb. In our tests it moved some heavy elements' by next to nothing, and Bi's in Bi₂Se₃ by over half.", "The remaining notes are on the crystal's structure and ground state.", "r²SCAN makes azides too stable beside N₂. So an azide can seem stable though the real one would release energy by giving off N₂.", "In a crystal of molecules, the gap in r²SCAN+rVV10 was typically 35 to 45% narrower than by G₀W₀ in our tests."], "structure": {"cell": {"a": 6.537, "b": 6.851, "c": 6.912, "alpha": 83.31, "beta": 66.86, "gamma": 83.92}, "sites": [["Sb", "2i", 0.1714, 0.4487, 0.187], ["N", "2i", 0.1195, 0.3912, 0.845], ["N", "2i", 0.1309, 0.6526, 0.4235], ["N", "2i", 0.1947, 0.8176, 0.3612], ["N", "2i", 0.2, 0.9128, 0.8061], ["N", "2i", 0.2558, 0.9715, 0.3065], ["N", "2i", 0.269, 0.3383, 0.6846], ["N", "2i", 0.2837, 0.7919, 0.8822], ["N", "2i", 0.3774, 0.6615, 0.959], ["N", "2i", 0.4094, 0.288, 0.5366]], "relaxed_in": "r²SCAN+rVV10", "starting_structure": "a measured one from the Crystallography Open Database"}, "values": {"sites": {"Sb": {"isomer_shift_mm_per_s": -6.82, "quadrupole_coupling_mm_per_s": 12.99, "Vzz_1e21_V_per_m2": -29.6, "asymmetry": 0.13, "Vzz_axis": "at 49° to its shortest bond (to N)"}}}, "ground_state": {"method": "r²SCAN+rVV10", "program": "dft", "energy_above_hull_meV_per_atom": 613, "magnetic_order": "none"}, "notes_on_the_results": {"notes": ["By Löwdin's projections, Sb's valence shell holds 1.79 s and 1.87 p electrons, of which the p orbital along the axis of Vzz holds 0.78 electrons, and the two across it 0.55 each on average. These counts move charge from anions to cations, so they compare only between sites with like neighbours, and to about 0.03 electron. In our tests such counts followed large changes of a gradient, but not always those of about 10%. In a few test crystals an s electron was worth about −19 mm/s of shift, and a p electron +1."]}, "run_times": {"this_property": ["r²SCAN+rVV10 single point with electric field gradients (20 atoms, 150 k-points): 14 s on 16 vCPUs (AMD EPYC).", "r²SCAN+rVV10 single point (20 atoms, 150 k-points): 16 s on 16 vCPUs (AMD EPYC).", "Together these used 8.0 vCPU-minutes."]}}